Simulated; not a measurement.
{"formula": "CsMg4BiSb2", "space_group": "P4/mmm", "property": "electric field gradients and quadrupole couplings", "method": {"name": "r²SCAN+rVV10", "program": "dft", "known_error": "In our tests on 74 crystals, 83 quadrupole couplings of various elements lay typically 10% from the measured ones, and within 25% four times in five, though small ones can be far off."}, "notes": ["The gradients are for atoms at rest. Vzz is the tensor's principal value of largest size. A coupling is the size of eQVzz/h, for the isotope's tabulated quadrupole moment Q (Stone, IAEA, INDC(NDS)-0833, 2021, and for Bi arXiv:2503.19488). The gradients are calculated with harder PAW data than usual, which can change the gradients at elements other than Bi by about a tenth.", "Spin–orbit coupling is left out, which can move the gradients at and beside Bi and Sb. In our tests it moved some heavy elements' by next to nothing, and Bi's in Bi₂Se₃ by over half.", "The remaining notes are on the crystal's structure and ground state.", "Without spin–orbit coupling, the gap in r²SCAN+rVV10 of a compound of Pb, Bi or Po can be far wider than the real one, as it is in PbTe and Bi₂Te₃.", "With spin–orbit coupling a gap in r²SCAN+rVV10 is usually too narrow, so it needn't be nearer the real one than the gap without."], "structure": {"cell": {"a": 4.75, "c": 11.461}, "sites": [["Cs", "1a", 0, 0, 0], ["Mg", "4i", 0, 0.5, 0.337], ["Bi", "1b", 0, 0, 0.5], ["Sb", "2h", 0.5, 0.5, 0.2042]], "relaxed_in": "r²SCAN+rVV10", "starting_structure": "a calculated one from the Alexandria database"}, "values": {"sites": {"Cs": {"Vzz_1e21_V_per_m2": -0.31, "asymmetry": 0.0, "isotope": "133Cs", "quadrupole_coupling_size_MHz": 0.026, "highest_NQR_line_MHz": 0.006}, "Mg": {"Vzz_1e21_V_per_m2": -1.78, "asymmetry": 0.32, "isotope": "25Mg", "quadrupole_coupling_size_MHz": 8.55, "highest_NQR_line_MHz": 2.52}, "Bi": {"Vzz_1e21_V_per_m2": 4.95, "asymmetry": 0.0, "Vzz_axis": "along c", "isotope": "209Bi", "quadrupole_coupling_size_MHz": 50.5, "highest_NQR_line_MHz": 8.41}, "Sb": {"Vzz_1e21_V_per_m2": -1.29, "asymmetry": 0.0, "isotope": "121Sb", "quadrupole_coupling_size_MHz": 17.0, "highest_NQR_line_MHz": 5.09}}}, "ground_state": {"method": "r²SCAN+rVV10", "program": "dft", "energy_above_hull_meV_per_atom": 16, "magnetic_order": "none"}, "notes_on_the_results": {"notes": ["By Löwdin's projections, Bi's p orbital along the axis of Vzz holds 1.66 electrons, and the two across it 1.67 each on average. These counts move charge from anions to cations, so they compare only between sites with like neighbours, and to about 0.03 electron. In our tests an imbalance of under 0.2 electron followed the gradient poorly."]}, "run_times": {"this_property": ["r²SCAN+rVV10 single point with electric field gradients (8 atoms, 144 k-points, 800 eV cutoff): 90 s on 4 vCPUs (Intel Xeon).", "r²SCAN+rVV10 single point (8 atoms, 144 k-points): 32 s on 4 vCPUs (Intel Xeon).", "Together these used 8.1 vCPU-minutes."]}}